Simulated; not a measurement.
{"formula": "CsZnI3", "space_group": "Cmc2_1", "property": "Bader charges", "method": {"name": "r²SCAN+rVV10, with Bader's analysis of the density", "program": "our DFT code", "known_error": "In our tests on over 100 crystals, our DFT code's and VASP's mean charges of an element differed by 0.01 e in the median, and by about 0.3 e at most, in perchlorates, where our DFT code's match a calculation with all the electrons."}, "notes": ["Sites are numbered by element in the order of the structure's list, and are given only where an element's atoms differ by 0.05 e or more.", "A Bader charge is not an oxidation state: in a salt it's usually smaller, and in an alloy it also counts how the atoms share the space.", "Our own script averages the atoms' charges, and gives any maximum of the density on a bond between two like atoms of a non-metal or metalloid to those atoms.", "The values leave out spin–orbit coupling.", "The remaining notes are on the crystal's structure and ground state.", "The gap of a halide in r²SCAN+rVV10 is typically 25 to 35% too narrow, by our tests.", "With spin–orbit coupling a gap in r²SCAN+rVV10 is usually too narrow, so it needn't be nearer the real one than the gap without."], "caution": "The crystal's structure or ground state is in some doubt; see the notes after the results.", "structure": {"cell": {"a": 8.385, "b": 14.44, "c": 6.89}, "sites": [["Cs", "4a", 0, 0.1269, 0], ["Zn", "4a", 0, 0.4275, 0.1219], ["I", "4a", 0, 0.3991, 0.5048], ["I", "8b", 0.2342, 0.1429, 0.5052]], "relaxed_in": "r²SCAN+rVV10", "starting_structure": "a calculated one from the Alexandria database"}, "values": {"mean_charges_e": {"Cs": 0.84, "Zn": 0.8, "I": -0.55}, "charges_of_unlike_sites_e": {"I1": -0.46, "I2": -0.59}, "mean_basin_volumes_Å3": {"Cs": 42.2, "Zn": 15.2, "I": 50.3}}, "ground_state": {"method": "r²SCAN+rVV10", "program": "our DFT code", "energy_above_hull_meV_per_atom": 2, "magnetic_order": "none"}, "notes_on_the_results": {"notes": ["The remaining notes are on the crystal's structure and ground state.", "Learned potentials relaxed some other structures of this formula and put them higher, and DFT didn't calculate them, so one may still be lower."]}, "run_times": {"this_property": ["Our DFT code, r²SCAN+rVV10 single point with Bader charges (10 atoms, 90 k-points): 93 s on 4 vCPUs (Intel Xeon)."]}}